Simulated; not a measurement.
{"formula": "K2FeF4", "space_group": "I4/mmm", "property": "electronic permittivity and Born charges", "method": {"name": "HSE06 perturbation theory, with the ions held, on the structure from r²SCAN+U (U = 2.5 eV on Fe), in its magnetic order and averaged over that order's domains", "program": "dft", "known_error": "In our tests of HSE06 on 15 magnetic insulators, beside four in which it gave no value or didn't finish, the electronic permittivity was typically 6% from the measured one, and no crystal's mean error was much over 10%, except in two compounds of Eu, whose values were 20 and 51% too high."}, "notes": ["The indices and the reflectance, at normal incidence, hold well below the gap and above the vibrations, and the polarisability is by Clausius and Mossotti's relation. A single permittivity is a mean over directions, and the single index and the reflectance follow from the mean electronic permittivity. The principal indices are listed lowest first, and the birefringence is their spread.", "Tensors have x along a and y in the plane of a and b, and a Born tensor is that of the atom at its site's listed position, with a row for each direction of the field. An element's sites are numbered in the structure's order.", "The structure's stability wasn't tested in HSE06.", "The remaining notes are on the crystal's structure and ground state.", "In our tests on five chlorides and bromides, the gap in r²SCAN with a U was up to 1.5 eV too narrow. We have tested no fluoride, whose gap may be several eV too narrow.", "r²SCAN+U can choose the wrong magnetic order, or give one to a crystal that really has none."], "values": {"electronic_permittivity": 2.04, "refractive_index": 1.43, "principal_refractive_indices": [1.422, 1.433, 1.433], "birefringence": 0.011, "reflectance_below_the_gap": 0.031, "electronic_polarisability_Å3_per_formula_unit": 6.9, "electronic_permittivity_tensor": [[2.05, 0, 0], [0, 2.05, 0], [0, 0, 2.02]], "born_charges_e": [{"site": "K", "mean": 1.17, "tensor": [[1.15, 0, 0], [0, 1.15, 0], [0, 0, 1.22]]}, {"site": "Fe", "mean": 2.16, "tensor": [[2.15, 0, 0], [0, 2.15, 0], [0, 0, 2.19]]}, {"site": "F1", "mean": -1.14, "tensor": [[-0.86, 0, 0], [0, -1.73, 0], [0, 0, -0.82]]}, {"site": "F2", "mean": -1.12, "tensor": [[-0.93, 0, 0], [0, -0.93, 0], [0, 0, -1.49]]}]}, "structure": {"cell": {"a": 4.175, "c": 12.849}, "sites": [["K", "4e", 0, 0, 0.3584], ["Fe", "2a", 0, 0, 0], ["F", "4c", 0, 0.5, 0], ["F", "4e", 0, 0, 0.1565]], "relaxed_in": "r²SCAN+U (U = 2.5 eV on Fe)", "starting_structure": "a calculated one from the Materials Cloud three-dimensional crystals database, as copied in the data set Massive Atomic Diversity"}, "ground_state": {"method": "r²SCAN+U", "program": "dft", "energy_above_hull_meV_per_atom": 0, "magnetic_order": "antiferromagnetic"}, "run_times": {"this_property": ["HSE06 single point (14 atoms, 16 k-points, spin-polarised): 71 s on 16 vCPUs (AMD EPYC).", "HSE06 DFPT permittivity and Born charges with their ground state (14 atoms, 16 k-points, further k-points of its own for the field's response, spin-polarised): 95 s on 16 vCPUs (AMD EPYC).", "Together these used 44 vCPU-minutes."]}}